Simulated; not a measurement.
{"series": "Se_ad in monolayer WSe₂", "what_changes": "the biaxial strain", "about": "These values are gathered from the members' own records, and the series may have further members that aren't given here. A pair of members is compared in the methods that have both. The methods disagree on it if two put it in opposite orders, each by more than any stated margin, and it's otherwise too close to tell if one is within that margin. Signs are counted likewise. A percentage is null where the mean size is within the margin. Agreement between methods doesn't show that they're right.", "quantities": [{"quantity": "the neutral defect's formation energy, with every element from its own phase, in eV", "methods_and_checks": ["Plane-wave DFT, of single defects or pairs in free-standing monolayers, in cells of 72 to 252 sites at Γ, with no spin–orbit coupling. Each charge's lowest shape and spin was searched for, and charged cells are corrected to a lone defect. HSE06, r²SCAN+rVV10 and rev-vdW-DF2 are relaxed on their own lattices. The screened hybrid, whose exact exchange follows the sheet's screening, is a single point on HSE06's structure. X_Y is X on a site of Y, v a vacancy, ad an adatom and i an interstitial. The levels missed their lab check, by about 15% of the gap against 12 that were measured on substrates, and ordered those no better than chance. HSE06's type of doping was right in 24 of 26 cases. No formation energy was checked against a measurement."], "members": [{"member": "-2%", "HSE06": 1.45, "r²SCAN+rVV10": 1.45, "rev-vdW-DF2": 1.45}, {"member": "0%", "HSE06": 1.43, "r²SCAN+rVV10": 1.44, "rev-vdW-DF2": 1.43}, {"member": "+2%", "HSE06": 1.4, "r²SCAN+rVV10": 1.41, "rev-vdW-DF2": 1.41}, {"member": "+4%", "HSE06": 1.37, "r²SCAN+rVV10": 1.38, "rev-vdW-DF2": 1.38}], "agreement": {"margin": 0.1, "all methods": {"on_each_member's_sign": {"agree": 4, "disagree": 0}, "on_each_pair's_order": {"agree": 0, "disagree": 0, "too_close_to_tell": 6}}, "r²SCAN+rVV10 against HSE06": {"on_each_member's_sign": {"agree": 4, "disagree": 0}, "on_each_pair's_order": {"agree": 0, "disagree": 0, "too_close_to_tell": 6}, "mean_difference": 0.0075, "mean_absolute_difference_as_percent_of_the_mean_size": 0.5, "mean_absolute_difference_in_changes_between_members_as_percent_of_their_mean_size": null}, "rev-vdW-DF2 against HSE06": {"on_each_member's_sign": {"agree": 4, "disagree": 0}, "on_each_pair's_order": {"agree": 0, "disagree": 0, "too_close_to_tell": 6}, "mean_difference": 0.005, "mean_absolute_difference_as_percent_of_the_mean_size": 0.4, "mean_absolute_difference_in_changes_between_members_as_percent_of_their_mean_size": null}}}, {"quantity": "the (0/-1) level, in eV above the middle of each method's own gap", "methods_and_checks": ["Plane-wave DFT, of single defects or pairs in free-standing monolayers, in cells of 72 to 252 sites at Γ, with no spin–orbit coupling. Each charge's lowest shape and spin was searched for, and charged cells are corrected to a lone defect. HSE06, r²SCAN+rVV10 and rev-vdW-DF2 are relaxed on their own lattices. The screened hybrid, whose exact exchange follows the sheet's screening, is a single point on HSE06's structure. X_Y is X on a site of Y, v a vacancy, ad an adatom and i an interstitial. The levels missed their lab check, by about 15% of the gap against 12 that were measured on substrates, and ordered those no better than chance. HSE06's type of doping was right in 24 of 26 cases. No formation energy was checked against a measurement."], "members": [{"member": "-2%", "note": "HSE06's gap is 2.15 eV.", "HSE06": 1.11, "screened hybrid": 1.05, "r²SCAN+rVV10": 0.99, "rev-vdW-DF2": 0.9}, {"member": "0%", "note": "HSE06's gap is 2.08 eV.", "HSE06": 1.22, "screened hybrid": 1.16, "r²SCAN+rVV10": 1.11, "rev-vdW-DF2": 0.97}, {"member": "+2%", "note": "No such level was found in or near the gap."}, {"member": "+4%", "note": "No such level was found in or near the gap."}], "agreement": {"margin": 0.1, "all methods": {"on_each_member's_sign": {"agree": 2, "disagree": 0}, "on_each_pair's_order": {"agree": 0, "disagree": 0, "too_close_to_tell": 1}}, "screened hybrid against HSE06": {"on_each_member's_sign": {"agree": 2, "disagree": 0}, "on_each_pair's_order": {"agree": 1, "disagree": 0}, "mean_difference": -0.06, "mean_absolute_difference_as_percent_of_the_mean_size": 5.2, "mean_absolute_difference_in_changes_between_members_as_percent_of_their_mean_size": 0.0}, "r²SCAN+rVV10 against HSE06": {"on_each_member's_sign": {"agree": 2, "disagree": 0}, "on_each_pair's_order": {"agree": 1, "disagree": 0}, "mean_difference": -0.115, "mean_absolute_difference_as_percent_of_the_mean_size": 9.9, "mean_absolute_difference_in_changes_between_members_as_percent_of_their_mean_size": 9.1}, "rev-vdW-DF2 against HSE06": {"on_each_member's_sign": {"agree": 2, "disagree": 0}, "on_each_pair's_order": {"agree": 0, "disagree": 0, "too_close_to_tell": 1}, "mean_difference": -0.23, "mean_absolute_difference_as_percent_of_the_mean_size": 19.7, "mean_absolute_difference_in_changes_between_members_as_percent_of_their_mean_size": 36.4}}}]}